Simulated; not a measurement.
{"formula": "Ru2FeAl", "space_group": "P4/mmm", "property": "altermagnetism and spin splitting", "method": {"name": "r²SCAN", "program": "dft", "known_error": "Its classing of a given order agreed with a second analysis for all 137 antiferromagnets in our tests, so it is as sure as the calculated order and structure."}, "notes": ["The remaining notes are on the crystal's structure and ground state.", "r²SCAN puts the magnetic metals Cr, Fe and Co too low in energy beside many of their compounds, so one that has been made can seem unstable, most of all where that element is among its competing phases.", "r²SCAN can give a metal moments that are too large, or that the real one lacks, and can choose the wrong order."], "structure": {"cell": {"a": 4.194, "c": 2.961}, "sites": [["Ru", "2e", 0, 0.5, 0.5], ["Fe", "1a", 0, 0, 0], ["Al", "1c", 0.5, 0.5, 0]], "relaxed_in": "r²SCAN", "starting_structure": "a calculated one from the Alexandria database"}, "values": {"is_altermagnet": false, "largest_spin_moment_within_a_sphere_μB": 2.97}, "ground_state": {"method": "r²SCAN", "program": "dft", "energy_above_hull_meV_per_atom": 8, "magnetic_order": "antiferromagnetic"}, "notes_on_the_results": {"notes": ["In the calculated order, spins are opposed in half of the Fe–Fe pairs at 2.96 Å and in none at 4.19 Å. The real crystal's pattern can be another.", "It isn't an altermagnet, since a translation takes one spin's atoms to the other's, which makes the two spins' bands the same at every k-point. None of the orders that were searched is one.", "The remaining notes are on the crystal's structure and ground state.", "The crystal lies 8 meV per atom above another structure of this formula, one built by analogy with a form of Ru₂FeGa, in space group Fm-3m."]}}